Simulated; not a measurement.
{"reaction": "ZnEtCl → ZnHCl + C2H4", "what": "β-Hydride elimination from Et in chloro(ethyl)zinc, in the gas", "ligands": {"Et": "ethyl"}, "about": "Each species is calculated as one uncharged molecule in vacuum, in its lowest form found, whatever its form in a real solid, liquid or vapour. Molecules are chosen to fill series, and some have never been made.", "series": ["β-Hydride elimination from X in ZnClX, in the gas", "β-Hydride elimination from Et in ZnEtZ, in the gas"], "method": {"program": "The DFT code, in Gaussian basis sets, with all electrons and scalar relativity (X2C).", "structures": "Shapes, conformers and spins were searched with the learned potential OrbMol-v2. The lowest few of each spin were then relaxed in PBE0-D3(BJ), which also gave the harmonic vibrations. That used x2c-TZVPPall on C and H, and the energies' basis on other atoms.", "energies": "Single points on those structures, each with a search for lower electronic states, in x2c-TZVPPall (quadruple zeta from K on) with added diffuse functions, and with no counterpoise correction. Open shells are unrestricted, and so is a singlet where that lowers it. Each species has the spin that is lowest in ωB97M-V, which is the main method. ωB97M(2) is a double hybrid.", "CCSD(T)": "On restricted Hartree–Fock orbitals, in x2c-TZVPPall, plus MP2's change on going to x2c-QZVPPall with added diffuse functions. Hf to Hg instead have cc-pwCVTZ-PP and cc-pwCVQZ-PP, with core potentials. The valence is correlated, with any shells just under it, and the rest is frozen. It isn't extrapolated to a complete basis.", "thermal_terms": "An ideal gas at 1 bar, of rigid rotors with PBE0-D3(BJ)'s unscaled harmonic vibrations. The entropy of modes under about 100 cm⁻¹ is damped by Grimme's formula. Only one conformer counts, so entropies and free energies of floppy molecules are rough. All the methods share these terms, and the spin–orbit shift.", "charges_and_bond_orders": "Intrinsic charges and spin populations come from the DFT code's own form of intrinsic atomic orbitals, and bond orders are Wiberg–Mayer indices in similar orbitals.", "spin_orbit_coupling": "Only degenerate radicals' first-order lowering is counted, from their PBE0 orbitals, or for a free atom from the DFT code's built-in PBE atom."}, "check_against_measurements": "This kind of step is unchecked, as the check had no such case. On 16 measured enthalpies of reductive elimination (of H2, CH4, SiH4 or a halogen, mostly from groups 13 and 14), ωB97M-V is off by a mean of 11 kJ/mol (3.7%), and passes the marks that were set beforehand.", "check_of_the_search": "Of 139 random reactions that were searched again, with 2.5 times the effort and other random starts, 0 of 263 species and 2 of 32 saddles came out over 4 kJ/mol lower. The largest fall in a barrier was 41 kJ/mol (13%). The reaction enthalpies moved by a mean of 0.1 kJ/mol (0.04%). That leaves out 1 whose repeat hadn't ended.", "products_less_reactants": {"enthalpy_at_298_K_kJ_per_mol": {"ωB97M-V": 104.2, "PBE0-D3(BJ)": 120.8, "r²SCAN-D4": 112.8, "ωB97M(2)": 109.6, "CCSD(T)": 113.3}, "agreement": "The 5 values agree on its sign. They span 17 kJ/mol, or 16% of ωB97M-V's.", "its_parts_kJ_per_mol": {"ωB97M-V electronic energy": 120.4, "spin–orbit shift": 0.0, "PBE0-D3(BJ) zero-point energy": -18.9, "heating to 298 K": 2.7}, "PBE0-D3(BJ)_entropy_at_298_K_J_per_mol_K": 133, "ωB97M-V_Gibbs_energy_at_1_bar_kJ_per_mol": {"298 K": 65, "500 K": 37, "700 K": 9}, "D3(BJ)_dispersion's_part_of_PBE0's_value_kJ_per_mol": 5.9}, "barrier": {"path": "One step, in the reactant's spin, in which a hydrogen moves from the ligand's β carbon to the centre, through a four-membered ring. No other mechanism was searched, and one may be faster.", "search": "It's the lowest found in 16 tries with the learned potential OrbMol-v2, refined in PBE0-D3(BJ). It was followed downhill to both sides in PBE0-D3(BJ) too.", "check_against_measurements": "This reaction counts as unchecked, as the check had too few cases like it. A check on 9 measured activation energies (of β-hydride elimination from alkyls of B, Al and Ga, and of the decay of SiH4, Si2H6 and GeH4) missed its marks, as only 5 gave a saddle in PBE0. With ωB97M-V added for such saddles, 9 of the same cases give one, and ωB97M-V is off by a mean of 10 kJ/mol (6.3%), and most on Si2H6, whose saddle lies under its products. Its changes between like molecules are 83% off, and too few are clear for a verdict.", "from_the_separate_reactants_to_the_saddle_without_tunnelling": {"enthalpy_at_298_K_kJ_per_mol": {"ωB97M-V": 217.0, "PBE0-D3(BJ)": 214.8, "r²SCAN-D4": 204.0, "ωB97M(2)": 219.6, "CCSD(T)": 216.0}, "agreement": "The 5 values agree on its sign. They span 16 kJ/mol, or 7% of ωB97M-V's.", "its_parts_kJ_per_mol": {"ωB97M-V electronic energy": 233.6, "spin–orbit shift": 0.0, "PBE0-D3(BJ) zero-point energy": -15.5, "heating to 298 K": -1.1}, "PBE0-D3(BJ)_entropy_at_298_K_J_per_mol_K": -10, "ωB97M-V_Gibbs_energy_at_1_bar_kJ_per_mol": {"298 K": 220, "500 K": 221, "700 K": 222}, "D3(BJ)_dispersion's_part_of_PBE0's_value_kJ_per_mol": -1.2}, "saddle_in_PBE0-D3(BJ)": {"imaginary_wavenumber_cm⁻¹": 837, "breaking": [{"bond": "C–H", "length_Å": 1.678, "order": 0.44}, {"bond": "Zn–C", "length_Å": 2.064, "order": 0.2}], "forming": [{"bond": "Zn–H", "length_Å": 1.663, "order": 0.15}], "moving_hydrogen's_intrinsic_charge_e": -0.38, "centre's_intrinsic_charge_e": 1.45, "atoms_Å": "Zn 0.000 0.000 0.000; C 1.490 0.786 -1.307; C 1.720 1.139 0.051; H 1.111 1.527 -2.001; H 2.099 0.024 -1.778; H 0.142 -0.152 -1.650; H 1.485 2.144 0.376; H 2.490 0.615 0.603; Cl -1.456 -0.761 1.304"}}, "rates": {"method": "Transition-state theory for this one path, with no tunnelling or recrossing. It's capped where the step or its reverse would outrun the collisions of hard spheres 5 Å across. It's the forward rate alone, in the high-pressure limit, so a small molecule at a reactor's pressure can be far slower, and a surface far faster. The rates aren't checked against measurements, and an error of 10 kJ/mol changes one 8-fold at 300 °C. The methods share their entropies, whose error can be tenfold too, and isn't in the spread.", "200 °C": {"log10_of_the_rate_per_s": {"ωB97M-V": -11.4, "PBE0-D3(BJ)": -11.2, "r²SCAN-D4": -10.0, "ωB97M(2)": -11.7, "CCSD(T)": -11.3}, "spread_across_methods_in_powers_of_ten": 1.7, "in_ωB97M-V": {"set_by": "the saddle", "ΔH_kJ_per_mol": 217, "log10_of_the_prefactor_of_exp(−ΔH/RT)_per_s": 12.5}}, "300 °C": {"log10_of_the_rate_per_s": {"ωB97M-V": -7.1, "PBE0-D3(BJ)": -6.9, "r²SCAN-D4": -5.9, "ωB97M(2)": -7.4, "CCSD(T)": -7.0}, "spread_across_methods_in_powers_of_ten": 1.4, "in_ωB97M-V": {"set_by": "the saddle", "ΔH_kJ_per_mol": 217, "log10_of_the_prefactor_of_exp(−ΔH/RT)_per_s": 12.7}}, "400 °C": {"log10_of_the_rate_per_s": {"ωB97M-V": -4.1, "PBE0-D3(BJ)": -3.9, "r²SCAN-D4": -3.1, "ωB97M(2)": -4.3, "CCSD(T)": -4.0}, "spread_across_methods_in_powers_of_ten": 1.2, "in_ωB97M-V": {"set_by": "the saddle", "ΔH_kJ_per_mol": 217, "log10_of_the_prefactor_of_exp(−ΔH/RT)_per_s": 12.7}}}, "species": [{"species": "ZnEtCl", "name": "chloro(ethyl)zinc", "formula": "C2H5ClZn", "spin": "singlet", "starts_relaxed": {"by the learned potential": 24, "by DFT, until clearly higher": 1}, "in_PBE0-D3(BJ)": {"bonds_to_the_centre": [{"ligand": "Et", "count": 1, "distances_Å": {"Zn–C": 1.925}, "bond_order": 0.65, "relaxed_force_constant_N_per_m": 227, "ligand's_intrinsic_charge_e": -0.48}, {"ligand": "Cl", "count": 1, "distances_Å": {"Zn–Cl": 2.094}, "bond_order": 0.41, "relaxed_force_constant_N_per_m": 240, "ligand's_intrinsic_charge_e": -0.73}], "angles_degrees": {"C–Zn–Cl": [180]}, "centre's_charge_e": {"intrinsic": 1.21, "Bader": 0.91}, "dipole_moment_D": 2.74, "highest_filled_level_eV": -7.98, "orbital_gap_eV": 7.28, "zero_point_energy_kJ_per_mol": 173.3, "entropy_at_298_K_J_per_mol_K": 331, "strongest_harmonic_infrared_bands_[cm⁻¹,km/mol]": [[397, 35], [572, 31], [3037, 42], [3100, 24], [3120, 30]], "atoms_Å": "Zn 0.000 0.000 0.000; C 1.777 0.537 -2.248; C 1.661 0.642 -0.729; H 1.003 1.114 -2.758; H 2.742 0.914 -2.597; H 1.690 -0.495 -2.594; H 1.779 1.679 -0.406; H 2.465 0.080 -0.243; Cl -1.806 -0.707 0.790"}}, {"species": "ZnHCl", "name": "chlorohydridozinc", "formula": "HClZn", "spin": "singlet", "starts_relaxed": {"by the learned potential": 8, "by DFT, until clearly higher": 3}, "in_PBE0-D3(BJ)": {"bonds_to_the_centre": [{"ligand": "H", "count": 1, "distances_Å": {"Zn–H": 1.502}, "bond_order": 0.66, "relaxed_force_constant_N_per_m": 242, "ligand's_intrinsic_charge_e": -0.43}, {"ligand": "Cl", "count": 1, "distances_Å": {"Zn–Cl": 2.084}, "bond_order": 0.4, "relaxed_force_constant_N_per_m": 253, "ligand's_intrinsic_charge_e": -0.72}], "angles_degrees": {"Cl–Zn–H": [180]}, "centre's_charge_e": {"intrinsic": 1.16, "Bader": 0.89}, "dipole_moment_D": 1.76, "highest_filled_level_eV": -8.93, "orbital_gap_eV": 8.27, "zero_point_energy_kJ_per_mol": 20.2, "entropy_at_298_K_J_per_mol_K": 244, "strongest_harmonic_infrared_bands_[cm⁻¹,km/mol]": [[431, 35], [457, 128], [2034, 70]], "atoms_Å": "Zn 0.000 0.000 0.000; H 1.409 -0.118 0.508; Cl -1.954 0.163 -0.706"}}, {"species": "C2H4", "name": "ethylene", "formula": "C2H4", "smiles": "C=C", "spin": "singlet"}], "run_times": ["search over shapes, conformers and spins, with the learned potential OrbMol-v2, 3 runs (3 to 9 atoms): 12 to 15 s each on 4 vCPUs (AMD EPYC, Intel Xeon).", "PBE0-D3(BJ) relaxations and vibrations, in the DFT code, 3 runs (3 to 9 atoms): 10 to 79 s each on 4 vCPUs (AMD EPYC).", "single points in four functionals, with PBE0's charges and bond orders, in the DFT code, 4 runs (3 to 9 atoms): 17 to 82 s each on 4 vCPUs (AMD EPYC).", "CCSD(T) in a triple-zeta basis, and MP2 in a quadruple-zeta one, in the DFT code, 2 runs (9 atoms): 54 to 56 s each on 8 vCPUs (AMD EPYC).", "CCSD(T) in a triple-zeta basis, and MP2 in a quadruple-zeta one, in the DFT code, 2 runs (3 to 6 atoms): 5 to 8 s each on 4 vCPUs (AMD EPYC).", "search for the saddle point, with the learned potential OrbMol-v2 (9 atoms): 69 s on 4 vCPUs (Intel Xeon).", "PBE0-D3(BJ) saddle search and vibrations, in the DFT code (9 atoms): 166 s on 4 vCPUs (AMD EPYC)."]}